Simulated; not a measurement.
{"step": "C2H2* → CHC* + H*", "face": "NiSi(111)", "about": "Part of a network of reactions for the thermal atomic layer deposition of NiSi on itself. The slab was cut from the crystal at rev-vdW-DF2's lattice (a = 5.156, b = 3.364, c = 5.600 Å), and is 8.2 Å thick, with its lowest 57% of atoms held and Ni and Si outermost. In rev-vdW-DF2 it had the lowest surface energy, by only 1 to 3%, of 39 endings of 9 low-index faces that aren't polar, each in its smallest cell, at chemical potentials midway between those of the film's equilibria with its two neighbouring solids. In rev-vdW-DF2's tests of this slab with Cl, CO and an adatom, a finer k-mesh than the energies' moved an energy of adsorption by up to 0.01 eV (0.8%), a wider cell (where the site was the same) by 0.009 eV (0.7%), and more held layers by 0.03 eV (2.3%), where the percentages are of those energies' mean size.", "method": "Plane-wave PAW DFT in our DFT code. rev-vdW-DF2 made the structures and vibrations, from starts that learned potentials proposed, and r²SCAN+rVV10, optB88-vdW and RPBE are single points on those structures. optB88-vdW is close kin to rev-vdW-DF2, so their agreement shows little, and RPBE has no dispersion, so it binds large fragments too weakly. A star marks what is adsorbed. Each fragment is alone in its cell on a clean face, where a film that grows is crowded and rough. Energies are electronic, with no zero-point energy unless they say so. The slab is Ni42Si48, with its lowest 51 atoms held, in a cell of 1.16 nm² by 22.5 Å, with a dipole correction. Its k-mesh is 2×2 shifted for structures and 3×3 shifted for energies, which are extrapolated from a Gaussian smearing of 0.2 eV. Each energy had a search for lower electronic states. rev-vdW-DF2's also tested for a magnet, and the other methods have spin only where it found one. Wavenumbers are with the slab held still, so by the reduced mass the stretch of a bond to one of its atoms is too low, by up to about half where that atom is much the lighter. Reactants and products are each at their lowest found, and apart, from runs that aren't among those timed here. Free molecules and solids were relaxed in rev-vdW-DF2 too, in cells and meshes of their own, and each method has one cutoff for them and the slab. Atoms count as bonded within 1.22 times the sum of their covalent radii plus 0.1 Å, and hollows of different stacking aren't told apart.", "search": "The learned potential PET-MAD began 18 scans and 40 guesses with the bonds half made, and refined the lowest, which it also tried at 24 other places. Another learned potential climbed from 32 copies of the lowest tops. DFT tried 4 of the lowest paths, and a lower one may exist. Moves between sites and conformers are taken to be faster than the step. One calculator jumped between all these structures, which is the likely cause of any warning on its trajectory's energy.", "known_errors": ["Against 15 barriers of small molecules on Ru, Rh, Ir and NiAl, derived from measurements (three are those of functionals that match molecular beams, one of them RPBE), the mean absolute error was 0.41 eV (46% of the mean size) in rev-vdW-DF2, 0.50 (55%) in r²SCAN+rVV10, 0.35 (39%) in optB88-vdW and 0.16 (18%) in RPBE. On average rev-vdW-DF2 put the 7 from the gas 0.56 eV (77%) too low, the 5 splittings on the surface 0.29 eV (31%) too low and the 3 recombinations 0.28 eV (22%) too high. In rev-vdW-DF2, 29 differences between them of over 0.2 eV (0.87 on average) were 58% off, and 86% had the right sign. So rev-vdW-DF2 missed our pass mark (0.2 eV and 25%, with differences under 50% off and 85% right in sign). RPBE met it. Trends between faces are barely tested. No measured case had a halogen, a precursor or a large ligand, or was on Mo or a silicide.", "A random 162 steps were searched again on PET-MAD alone, about three times as hard and from another seed. In rev-vdW-DF2 its top was over 0.1 eV lower (about 14% of a typical barrier) in 24, and that much higher in 11. Only 10 of the lower ones were converged saddles that lead to the products, and those were at most 0.5 eV lower.", "As a test of the program alone, VASP made r²SCAN+rVV10 single points on the same structures for 1099 steps of smaller fragments without spin. Its barriers differed from our DFT code's by a mean 0.004 eV (0.6% of their mean size), and by at most 0.03."], "outcome": "The top is a saddle that was converged on DFT's forces, with a negative curvature along its mode. DFT relaxations from its two sides gave the structures before and after it. Those could stop at 0.05 eV/Å, so either may be a shelf and no true minimum.", "top_above_the_reactants_eV": {"rev-vdW-DF2": 1.86, "r²SCAN+rVV10": 1.98, "optB88-vdW": 1.9, "RPBE": 2.07, "range": "0.21 eV, 11% of their mean size (0.12 eV without RPBE)"}, "top_above_the_free_molecule_eV": {"rev-vdW-DF2": -0.96, "r²SCAN+rVV10": -1.19, "optB88-vdW": -0.82, "RPBE": -0.17, "range": "1.02 eV, 130% of their mean size (0.37 eV without RPBE)", "signs": "agree"}, "reaction_energy_eV": {"rev-vdW-DF2": 0.7, "r²SCAN+rVV10": 0.73, "optB88-vdW": 0.7, "RPBE": 0.82, "range": "0.12 eV, 16% of their mean size (0.03 eV without RPBE)", "signs": "agree"}, "rates": {"about": "By transition-state theory, at kT/h over the highest in free energy of the top and the two sides, with no tunnelling, diffusion or count of equivalent paths. Where two fragments meet, a constant is per site, and is to be multiplied by both coverages. The adsorbate's atoms vibrate harmonically on a rigid slab, with imaginary modes and those under 50 cm⁻¹ raised to that, which understates the entropy of what is loosely bound.", "°C": [200, 300, 400], "forward": {"rev-vdW-DF2_zero_point_change_to_the_top_eV": -0.21, "rev-vdW-DF2_prefactor_over_the_top_at_300_°C_per_s": "1.0e+13", "log10_rate_constant_per_s": {"rev-vdW-DF2": [-4.7, -1.5, 0.7], "r²SCAN+rVV10": [-6.0, -2.6, -0.2], "optB88-vdW": [-5.2, -1.9, 0.4], "RPBE": [-6.9, -3.4, -0.9], "range": [2.2, 1.9, 1.6], "range_without_RPBE": [1.3, 1.1, 0.9]}}, "backward": {"rev-vdW-DF2_zero_point_change_to_the_top_eV": -0.09, "rev-vdW-DF2_prefactor_over_the_top_at_300_°C_per_s": "9.6e+12", "log10_rate_constant_per_s": {"rev-vdW-DF2": [1.6, 3.6, 5.1], "r²SCAN+rVV10": [0.6, 2.8, 4.4], "optB88-vdW": [1.0, 3.2, 4.7], "RPBE": [0.6, 2.8, 4.3], "range": [1.0, 0.8, 0.8], "range_without_RPBE": [1.0, 0.8, 0.7]}}, "from_the_gas": {"about": "Of an ideal gas that is trapped at every collision, and then either leaves or takes this step, on 15 sites a nm².", "collisions_per_site_and_s_at_10_Pa": [16000.0, 14000.0, 13000.0], "log10_chance_per_collision": {"rev-vdW-DF2": [0.0, 0.0, 0.0], "r²SCAN+rVV10": [0.0, 0.0, 0.0], "optB88-vdW": [0.0, 0.0, 0.0], "RPBE": [-1.2, -1.7, -2.0], "range": [1.2, 1.7, 2.0], "range_without_RPBE": [0.0, 0.0, 0.0]}}}, "in_rev-vdW-DF2": {"apart": {"C2H2*": "C to 1 Ni and 1 Si (×2)", "CHC*": "C to 1 Ni and 2 Si; C to 1 Ni and 1 Si", "H*": "H to 1 Si"}, "along_the_path": {"before": {"eV_against_the_top_on_the_structures_mesh": -1.8, "parting_C3–H4_Å": 1.1, "bonded": "C to 2 Si; C to 1 Ni and 1 Si"}, "top": {"eV_against_the_top_on_the_structures_mesh": 0.0, "parting_C3–H4_Å": 1.88, "bonded": "C to 2 Si; C to 1 Ni and 2 Si; H to 1 Ni and 1 Si"}, "after": {"eV_against_the_top_on_the_structures_mesh": -0.93, "parting_C3–H4_Å": 3.57, "bonded": "C to 2 Si; C to 1 Ni and 2 Si; H to 1 Si"}}, "at_the_top": {"bonds_to_the_slab_Å": {"C1–Si(s)": [1.93, 1.99], "C3–Si(s)": [1.86, 2.42], "C3–Ni(s)": [1.9], "H4–Ni(s)": [1.58], "H4–Si(s)": [1.84]}, "own_bonds_Å": {"C1–H2": 1.1, "C1–C3": 1.43}, "bader_charge_e": -2.08, "bader_charges_e": {"C1": -1.11, "H2": 0.1, "C3": -0.9, "H4": -0.18}, "work_function_eV": {"clean": 4.92, "with_it": 4.73}, "d_band_centre_of_the_bonded_atoms_when_clean_eV": -1.9, "largest_move_of_a_slab_atom_Å": 0.41, "wavenumbers_cm-1": "682i 342 406 436 500 560 584 653 948 1144 1429 3002", "structure_Å": "C1 0.00 0.00 0.86; H2 0.25 0.34 1.87; C3 -1.28 -0.53 0.48; H4 -3.03 -0.14 1.03; Si(s) -0.35 1.55 -0.35; Si(s) 1.35 -0.83 -0.24; Si(s) -1.61 -2.10 -0.44; Ni(s) -2.61 0.57 -0.33; Si(s) -4.23 -1.11 0.03"}}, "notes": ["No barrier was sought between the gas and its adsorbed state."], "run_times": ["a search for a fragment's poses with the learned potential PET-MAD (94 atoms): 240 s on 16 vCPUs (AMD EPYC).", "a search for a step's saddles with the learned potential PET-MAD (94 atoms): 638 s on 16 vCPUs (AMD EPYC).", "rev-vdW-DF2 search for a saddle and its ends in our DFT code, with the learned potential PET-MAD choosing the steps, 2 runs (94 atoms): 409 to 875 s each on 16 vCPUs (AMD EPYC).", "rev-vdW-DF2 relaxation of a slab in our DFT code (90 atoms): 40 s on 16 vCPUs (AMD EPYC).", "rev-vdW-DF2 single point on a slab in our DFT code, with a search for lower electronic states, 3 runs (90 to 94 atoms): 17 to 334 s each on 16 vCPUs (AMD EPYC).", "r²SCAN+rVV10 single point on a slab in our DFT code, with a search for lower electronic states, 2 runs (90 to 94 atoms): 106 to 207 s each on 16 vCPUs (AMD EPYC).", "optB88-vdW single point on a slab in our DFT code, with a search for lower electronic states, 2 runs (90 to 94 atoms): 37 to 55 s each on 16 vCPUs (AMD EPYC).", "RPBE single point on a slab in our DFT code, with a search for lower electronic states, 2 runs (90 to 94 atoms): 27 to 64 s each on 16 vCPUs (AMD EPYC).", "searches for saddles and their ends with a learned potential, and not DFT (94 atoms): 12 s on one shared H100.", "rev-vdW-DF2 force constants of an adsorbate by finite differences in our DFT code (94 atoms): 518 s on 16 vCPUs (AMD EPYC)."]}